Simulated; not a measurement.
{"step": "RhCl(CO)2* → Rh(CO)2* + Cl*", "covered_by": "I*, 12 in the cell, or 7.6 a nm²", "face": "MnP-type RhSi(011)", "about": "Part of a network of reactions for the thermal atomic layer deposition of RhSi on itself. The slab was cut from the crystal at rev-vdW-DF2's lattice (a = 5.570, b = 3.107, c = 6.393 Å), and is 7.0 Å thick, with its lowest 50% of atoms held and Si outermost. In rev-vdW-DF2 it had the lowest surface energy of 38 endings of 9 low-index faces that aren't polar, each in its smallest cell, at chemical potentials midway between those of the film's equilibria with its two neighbouring solids. In rev-vdW-DF2's tests of this slab with Cl, CO and an adatom, a finer k-mesh than the energies' moved an energy of adsorption by up to 0.02 eV (1.2%), and more held layers by 0.05 eV (3.8%), where the percentages are of those energies' mean size. The film is taken to be this form of the crystal, though it may grow in another, or be amorphous.", "method": "Plane-wave PAW DFT in our DFT code. rev-vdW-DF2 made the structures and vibrations, from starts that learned potentials proposed, and r²SCAN+rVV10, optB88-vdW and RPBE are single points on those structures. optB88-vdW is close kin to rev-vdW-DF2, so their agreement shows little. RPBE has no dispersion, so it binds large fragments too weakly, to the slab and to each other. A star marks what is adsorbed. Energies are electronic, with no zero-point energy unless they say so. PET-MAD ran with D3 dispersion. The slab is Rh48Si48, with its lowest 48 atoms held, in a cell of 1.58 nm² by 27.5 Å, with a dipole correction. Its k-mesh is 2×2 shifted for structures and 2×2 shifted for energies, which are extrapolated from a Gaussian smearing of 0.2 eV. Each energy had a search for lower electronic states. rev-vdW-DF2's also tested for a magnet, and the other methods have spin only where it found one. In a bond or a structure the slab's atoms are marked (s) and the layer's (l), and z is from the slab's highest atom under the layer alone. Atoms count as bonded within 1.22 times the sum of their covalent radii plus 0.1 Å, and hollows of different stacking aren't told apart. Wavenumbers are with the slab held still, so by the reduced mass the stretch of a bond to one of its atoms is too low, by up to about half where that atom is much the lighter. The layer is held still too, so the stretch of a heavy atom's bond to one of its light atoms can be several times too low. The layer's copies are spectators, and whatever the equation names is added to them. Every structure has that same count, which stay whole on the slab but are arranged anew, and its energy is taken against the layer alone, as its own search arranged it, which needn't be the lowest way. What is added can squeeze the spectators into the rest of a small cell, which can cost more than on a wide face at this coverage. Only a metal atom that is added, bare or in a complex, may bond to spectators, and not if one of its ligands is their like. Any other bond to one counts as another species, and so as another step. Whether such a layer would form, or last at a process's temperature, isn't tested here. Each reactant and product is at its lowest found, in a cell of its own with the whole layer. But RhCl(CO)2* was sought by landing the free molecule, so a lower form may lie behind a barrier. A path may pass through such a form, and the values still count from the given one.", "the_layer_alone_in_rev-vdW-DF2": {"copies_by_their_bonds": {"I to 2 Rh and 1 Si": 8, "I to 1 Si": 4}}, "search": "The learned potential PET-MAD began 18 scans and 40 guesses with the bonds half made, tried tops in 80 further arrangements of the spectators, and refined the lowest. DFT tried 3 of its lowest paths, and a lower one may exist. Moves between sites, of the spectators too, are taken to be faster than the step.", "known_errors": ["Against 15 barriers of small molecules on Ru, Rh, Ir and NiAl, derived from measurements (three are those of functionals that match molecular beams, one of them RPBE), the mean absolute error was 0.41 eV (46% of the mean size) in rev-vdW-DF2, 0.50 (55%) in r²SCAN+rVV10, 0.35 (39%) in optB88-vdW and 0.16 (18%) in RPBE. On average rev-vdW-DF2 put the 7 from the gas 0.56 eV (77%) too low, the 5 splittings on the surface 0.29 eV (31%) too low and the 3 recombinations 0.28 eV (22%) too high. In rev-vdW-DF2, 29 differences between them of over 0.2 eV (0.87 on average) were 58% off, and 86% had the right sign. So rev-vdW-DF2 missed our pass mark (0.2 eV and 25%, with differences under 50% off and 85% right in sign). RPBE met it. Trends between faces are barely tested. No measured case had a halogen, a precursor or a large ligand, or was on Mo or a silicide.", "In all 26 whole reactions that were checked against tabulated enthalpies (of metal halides, carbonyls and RuO₄), all four methods put the way from the gaseous precursor to the film too far uphill, by a mean 1.6 to 1.9 eV a molecule (47% to 57% of the mean size). Their spread doesn't show this error, and how it's shared among the steps is unknown.", "That check is of clean faces. Among spectators only two values were checked, water's binding among O on Ru and CO's barrier to burning among O on Rh (with 0.44 of a layer, against the measured 0.5), and the mean absolute error was 0.18 eV (20% of the mean size) in rev-vdW-DF2, 0.33 (37%) in r²SCAN+rVV10, 0.18 (21%) in optB88-vdW and 0.27 (30%) in RPBE. These are too few for a pass.", "A lower arrangement may exist. A fragment that is no step's reactant has seldom had such a start.", "Of 161 random states and tops on covered faces, a search twice as long from another seed found one lower by over 0.1 eV for 29 (18%), by 1.12 eV at most, and only a higher one for 25. It found one for 1 of the 2 that had none.", "In 14 random cases with no spin in the narrower cells, VASP's r²SCAN+rVV10 gave the saddles' heights over their two ends within 0.008 eV of this program's on average (1.0% of their mean size), and 0.04 eV at worst."], "outcome": "The top is a saddle that was converged on DFT's forces, with a negative curvature along its mode. DFT relaxations from its two sides gave the structures before and after it. Those could stop at 0.05 eV/Å, so either may be a shelf and no true minimum. The saddle's mode hardly changes the reacting Rh–Cl distance, so it's mainly another motion, such as a turn, a slide or an approach to the slab.", "top_above_the_reactants_eV": {"covered": {"r²SCAN+rVV10": 1.24, "optB88-vdW": 1.17, "RPBE": 1.49}, "clean": {"rev-vdW-DF2": 0.17, "r²SCAN+rVV10": 0.21, "optB88-vdW": 0.09, "RPBE": 0.06}}, "top_above_the_free_molecule_eV": {"covered": {"r²SCAN+rVV10": -0.18, "optB88-vdW": -0.27, "RPBE": 1.16, "signs": "differ, but only by RPBE's"}, "clean": {"rev-vdW-DF2": -3.36, "r²SCAN+rVV10": -3.62, "optB88-vdW": -3.36, "RPBE": -1.94}}, "rise_of_the_top_from_the_clean_face_eV": {"r²SCAN+rVV10": 3.43, "optB88-vdW": 3.09, "RPBE": 3.11, "signs": "agree"}, "rates": {"about": "By transition-state theory, at kT/h over the highest in free energy of the top and the two sides, with no tunnelling, diffusion or count of equivalent paths. Where two fragments meet, a constant is per site, and is to be multiplied by both coverages. The adsorbate's atoms vibrate harmonically on a rigid slab, with imaginary modes and those under 50 cm⁻¹ raised to that, which understates the entropy of what is loosely bound. They leave out the layer's own vibrations and the entropy of its arrangements. The products apart have no energy here, so no rise to them is counted.", "°C": [200, 300, 400], "forward": {"rev-vdW-DF2_zero_point_change_to_the_top_eV": -0.01, "rev-vdW-DF2_prefactor_over_the_top_at_300_°C_per_s": "5.2e+11", "log10_rate_constant_per_s": {"rev-vdW-DF2": [0.4, 2.3, 3.7], "r²SCAN+rVV10": [-1.4, 0.9, 2.5], "optB88-vdW": [-0.7, 1.5, 3.0], "RPBE": [-4.0, -1.3, 0.6], "range": [4.4, 3.6, 3.1], "range_without_RPBE": [1.8, 1.4, 1.2]}}, "from_the_gas": {"about": "Of an ideal gas that is trapped at every collision, and then either leaves or takes this step, on 15 sites a nm². It assumes a free way to where the path begins, which may be a ready hole in the layer, so the real chance may be orders of magnitude lower.", "collisions_per_site_and_s_at_10_Pa": [5800.0, 5300.0, 4900.0], "log10_chance_per_collision_if_the_way_in_is_free": {"rev-vdW-DF2": [-3.9, -4.1, -4.2], "r²SCAN+rVV10": [-4.4, -4.5, -4.6], "optB88-vdW": [-3.5, -3.8, -4.0], "RPBE": [-18.7, -16.4, -14.7], "range": [15.2, 12.6, 10.7], "range_without_RPBE": [0.9, 0.7, 0.6]}}}, "in_rev-vdW-DF2": {"apart": {"RhCl(CO)2*": "it lies clear of the slab; Rh to a spectator's I (×2)"}, "along_the_path": {"before": {"eV_against_the_top_on_the_structures_mesh": -0.3, "parting_Rh1–Cl6_Å": 2.39, "bonded": "Cl to 1 Si; Rh to a spectator's I"}, "top": {"eV_against_the_top_on_the_structures_mesh": 0.0, "parting_Rh1–Cl6_Å": 2.58, "bonded": "Cl to 1 Si; Rh to a spectator's I (×2)"}, "after": {"eV_against_the_top_on_the_structures_mesh": -0.15, "parting_Rh1–Cl6_Å": 3.16, "bonded": "Cl to 1 Si; Rh to a spectator's I (×2)"}}, "at_the_top": {"bonds_to_the_slab_Å": {"Cl6–Si(s)": [2.24]}, "own_bonds_Å": {"Rh1–C2": 1.84, "C2–O3": 1.15, "Rh1–C4": 1.86, "C4–O5": 1.15, "Rh1–Cl6": 2.58}, "bader_charge_e": -0.43, "bader_charges_e": {"Rh1": 0.45, "C2": 1.0, "O3": -1.09, "C4": 1.01, "O5": -1.1, "Cl6": -0.69}, "work_function_eV": {"the_layer_alone": 4.93, "with_it": 5.17}, "wavenumbers_cm-1": "31i 48 64 74 82 103 129 143 181 219 357 395 449 473 487 558 1987 2042", "to_the_nearest_spectators_Å": ["Rh1–I(l) 2.66", "Rh1–I(l) 2.83", "Cl6–I(l) 3.24"], "structure_Å": "Rh1 0.00 0.00 3.67; C2 -0.30 -0.69 5.35; O3 -0.54 -1.12 6.39; C4 0.09 1.70 4.42; O5 0.25 2.71 4.96; Cl6 2.10 0.43 2.22; Si(s) 2.42 0.43 0.00; I(l) 0.13 -2.50 2.76; I(l) -2.18 0.17 1.87; I(l) 5.21 0.44 1.31"}}, "notes": ["RhCl(CO)2* is bound differently on the clean face (Rh to 4 Rh and 2 Si; C to 1 Rh (×2); Cl to 1 Si), so the two faces' values are of unlike states.", "The two faces' tops are bound in unlike ways, so their difference includes a change of path."], "doubts": ["The barrier to getting through the layer from the gas has no estimate here, and may be what limits this step.", "Some of these results are doubtful; see the notes after them."], "notes_on_the_results": {"doubts": ["On PET-MAD 30 of 112 starts of RhCl(CO)2* on the clean face broke up, so it may split as it lands. Its state is only the lowest that stayed whole."]}, "run_times": ["a search for a fragment's layers with the learned potential PET-MAD (116 atoms): 2,621 s on 16 vCPUs (AMD EPYC).", "anneals by molecular dynamics, and relaxations with a learned potential, and not DFT (108 atoms): 114 s on one shared H100.", "relaxations with a learned potential, and not DFT (108 atoms): 2 s on one shared H100.", "rev-vdW-DF2 relaxation of a slab in our DFT code, 3 runs (108 atoms): 125 to 244 s each on 16 vCPUs (AMD EPYC).", "rev-vdW-DF2 single point on a slab in our DFT code, with a search for lower electronic states, 4 runs (108 to 114 atoms): 70 to 1,383 s each on 16 vCPUs (AMD EPYC, Intel Xeon).", "a search for a fragment's poses with the learned potential PET-MAD (102 atoms): 1,365 s on 16 vCPUs (AMD EPYC).", "a search for a step's saddles with the learned potential PET-MAD, 2 runs (102 to 114 atoms): 859 to 1,858 s each on 16 vCPUs (AMD EPYC).", "a search for a fragment's poses among spectators with the learned potential PET-MAD (114 atoms): 1,008 s on 16 vCPUs (Intel Xeon).", "rev-vdW-DF2 search for a saddle and its ends in our DFT code, with the learned potential PET-MAD choosing the steps (114 atoms): 3,963 s on 16 vCPUs (AMD EPYC).", "r²SCAN+rVV10 single point on a slab in our DFT code, with a search for lower electronic states, 2 runs (108 to 114 atoms): 308 to 592 s each on 16 vCPUs (Intel Xeon).", "optB88-vdW single point on a slab in our DFT code, with a search for lower electronic states, 2 runs (108 to 114 atoms): 90 to 100 s each on 16 vCPUs (Intel Xeon).", "RPBE single point on a slab in our DFT code, with a search for lower electronic states, 2 runs (108 to 114 atoms): 34 to 72 s each on 16 vCPUs (AMD EPYC, Intel Xeon).", "rev-vdW-DF2 force constants of an adsorbate by finite differences in our DFT code (114 atoms): 2,285 s on 16 vCPUs (Intel Xeon)."]}